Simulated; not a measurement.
{"formula": "V2Pd5Pt5", "space_group": "C2/m", "property": "Bader charges", "method": {"name": "r²SCAN, with Bader's analysis of the density", "program": "our DFT code", "known_error": "In our tests on over 100 crystals, our DFT code's and VASP's mean charges of an element differed by 0.01 e in the median, and by about 0.3 e at most, in perchlorates, where our DFT code's match a calculation with all the electrons."}, "notes": ["Sites are numbered by element in the order of the structure's list, and are given only where an element's atoms differ by 0.05 e or more.", "A Bader charge is not an oxidation state: in a salt it's usually smaller, and in an alloy it also counts how the atoms share the space.", "Our own script averages the atoms' charges, and gives any maximum of the density on a bond between two like atoms of a non-metal or metalloid to those atoms.", "Electrons between the atoms, as in an electride, count as an atom's unless the density has a maximum there.", "The values leave out spin–orbit coupling.", "The remaining notes are on the crystal's structure and ground state.", "r²SCAN can give a metal moments that are too large, or that the real one lacks, and can choose the wrong order."], "values": {"mean_charges_e": {"V": 1.41, "Pd": -0.1, "Pt": -0.46}, "charges_of_unlike_sites_e": {"Pd1": -0.05, "Pd2": -0.1, "Pd3": -0.12, "Pt1": -0.53, "Pt2": -0.47, "Pt3": -0.43}, "mean_basin_volumes_Å3": {"V": 9.3, "Pd": 14.7, "Pt": 17.0}}, "structure": {"cell": {"a": 11.656, "b": 3.861, "c": 8.757, "beta": 116.15}, "sites": [["V", "4i", 0.0856, 0, 0.7578], ["Pd", "2a", 0, 0, 0], ["Pd", "4i", 0.1642, 0, 0.5006], ["Pd", "4i", 0.2554, 0, 0.2531], ["Pt", "2d", 0, 0.5, 0.5], ["Pt", "4i", 0.3322, 0, -0.0003], ["Pt", "4i", 0.4249, 0, 0.7485]], "relaxed_in": "r²SCAN", "starting_structure": "a calculated one from the Alexandria database"}, "ground_state": {"method": "r²SCAN", "program": "our DFT code", "energy_above_hull_meV_per_atom": 1, "magnetic_order": "antiferromagnetic"}, "run_times": {"this_property": ["Our DFT code, r²SCAN single point with Bader charges, 2 runs (24 atoms, 270 k-points, spin-polarised): 4.5 to 7.0 min each on 16 vCPUs (AMD EPYC)."]}}